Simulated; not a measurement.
{"formula": "K2LiTa6O12(PO4)3", "space_group": "P1", "property": "electric field gradients and quadrupole couplings", "method": {"name": "r²SCAN", "program": "dft", "known_error": "In our tests on 74 crystals, 83 quadrupole couplings of various elements lay typically 10% from the measured ones, and within 25% four times in five, though small ones can be far off."}, "notes": ["The gradients are for atoms at rest. Vzz is the tensor's principal value of largest size. A coupling is the size of eQVzz/h, for the isotope's tabulated quadrupole moment Q (Stone, IAEA, INDC(NDS)-0833, 2021). A site's number counts its element's sites in the structure's order.", "Spin–orbit coupling is left out, which can move the gradients at and beside Ta. In our tests it moved some heavy elements' by next to nothing, and Bi's in Bi₂Se₃ by over half.", "The remaining notes are on the crystal's structure and ground state.", "In a wide-gap oxide of Ti, V, Nb, Ta, Mo or W, the gap in r²SCAN is typically 0 to 15% below the measured edge of absorption, by our tests."], "caution": "Some of these results are doubtful; see the notes after them.", "values": {"sites": {"K1": {"Vzz_1e21_V_per_m2": 1.85, "asymmetry": 0.49, "isotope": "39K", "quadrupole_coupling_size_MHz": 2.69, "highest_NQR_line_MHz": 1.4}, "K2": {"Vzz_1e21_V_per_m2": 2.47, "asymmetry": 0.45, "isotope": "39K", "quadrupole_coupling_size_MHz": 3.61, "highest_NQR_line_MHz": 1.86}, "Li": {"Vzz_1e21_V_per_m2": 0.28, "asymmetry": 0.09, "Vzz_axis": "at 83° to its shortest bond (to O)", "isotope": "7Li", "quadrupole_coupling_size_MHz": 0.27, "highest_NQR_line_MHz": 0.135}, "Ta1": {"Vzz_1e21_V_per_m2": 13.3, "asymmetry": 0.53, "isotope": "181Ta", "quadrupole_coupling_size_MHz": 1022, "highest_NQR_line_MHz": 212}, "Ta2": {"Vzz_1e21_V_per_m2": 21.8, "asymmetry": 0.39, "isotope": "181Ta", "quadrupole_coupling_size_MHz": 1669, "highest_NQR_line_MHz": 352}, "Ta3": {"Vzz_1e21_V_per_m2": 21.3, "asymmetry": 0.52, "isotope": "181Ta", "quadrupole_coupling_size_MHz": 1633, "highest_NQR_line_MHz": 340}, "Ta4": {"Vzz_1e21_V_per_m2": 22.5, "asymmetry": 0.53, "isotope": "181Ta", "quadrupole_coupling_size_MHz": 1724, "highest_NQR_line_MHz": 359}, "Ta5": {"Vzz_1e21_V_per_m2": 13.3, "asymmetry": 0.39, "isotope": "181Ta", "quadrupole_coupling_size_MHz": 1017, "highest_NQR_line_MHz": 215}, "Ta6": {"Vzz_1e21_V_per_m2": 11.7, "asymmetry": 0.36, "isotope": "181Ta", "quadrupole_coupling_size_MHz": 895, "highest_NQR_line_MHz": 189}, "P1": {"Vzz_1e21_V_per_m2": -0.39, "asymmetry": 0.78}, "P2": {"Vzz_1e21_V_per_m2": -0.45, "asymmetry": 0.82}, "P3": {"Vzz_1e21_V_per_m2": 0.4, "asymmetry": 0.95}, "O1": {"Vzz_1e21_V_per_m2": 1.49, "asymmetry": 0.56, "isotope": "17O", "quadrupole_coupling_size_MHz": 0.924, "highest_NQR_line_MHz": 0.263}, "O2": {"Vzz_1e21_V_per_m2": 9.37, "asymmetry": 0.12, "isotope": "17O", "quadrupole_coupling_size_MHz": 5.8, "highest_NQR_line_MHz": 1.74}, "O3": {"Vzz_1e21_V_per_m2": 9.31, "asymmetry": 0.21, "isotope": "17O", "quadrupole_coupling_size_MHz": 5.76, "highest_NQR_line_MHz": 1.71}, "O4": {"Vzz_1e21_V_per_m2": 9.04, "asymmetry": 0.35, "isotope": "17O", "quadrupole_coupling_size_MHz": 5.6, "highest_NQR_line_MHz": 1.64}, "O5": {"Vzz_1e21_V_per_m2": 1.39, "asymmetry": 0.42, "isotope": "17O", "quadrupole_coupling_size_MHz": 0.858, "highest_NQR_line_MHz": 0.249}, "O6": {"Vzz_1e21_V_per_m2": 9.29, "asymmetry": 0.08, "isotope": "17O", "quadrupole_coupling_size_MHz": 5.75, "highest_NQR_line_MHz": 1.72}, "O7": {"Vzz_1e21_V_per_m2": 9.3, "asymmetry": 0.22, "isotope": "17O", "quadrupole_coupling_size_MHz": 5.76, "highest_NQR_line_MHz": 1.71}, "O8": {"Vzz_1e21_V_per_m2": 9.01, "asymmetry": 0.36, "isotope": "17O", "quadrupole_coupling_size_MHz": 5.58, "highest_NQR_line_MHz": 1.63}, "O9": {"Vzz_1e21_V_per_m2": 1.76, "asymmetry": 0.89, "isotope": "17O", "quadrupole_coupling_size_MHz": 1.09, "highest_NQR_line_MHz": 0.293}, "O10": {"Vzz_1e21_V_per_m2": 9.4, "asymmetry": 0.19, "isotope": "17O", "quadrupole_coupling_size_MHz": 5.82, "highest_NQR_line_MHz": 1.73}, "O11": {"Vzz_1e21_V_per_m2": 9.35, "asymmetry": 0.39, "isotope": "17O", "quadrupole_coupling_size_MHz": 5.79, "highest_NQR_line_MHz": 1.69}, "O12": {"Vzz_1e21_V_per_m2": -1.74, "asymmetry": 0.99, "isotope": "17O", "quadrupole_coupling_size_MHz": 1.08, "highest_NQR_line_MHz": 0.286}, "O13": {"Vzz_1e21_V_per_m2": 2.56, "asymmetry": 0.4, "isotope": "17O", "quadrupole_coupling_size_MHz": 1.58, "highest_NQR_line_MHz": 0.461}, "O14": {"Vzz_1e21_V_per_m2": 9.25, "asymmetry": 0.2, "isotope": "17O", "quadrupole_coupling_size_MHz": 5.73, "highest_NQR_line_MHz": 1.7}, "O15": {"Vzz_1e21_V_per_m2": -1.64, "asymmetry": 0.82, "isotope": "17O", "quadrupole_coupling_size_MHz": 1.02, "highest_NQR_line_MHz": 0.276}, "O16": {"Vzz_1e21_V_per_m2": 1.11, "asymmetry": 0.84, "isotope": "17O", "quadrupole_coupling_size_MHz": 0.684, "highest_NQR_line_MHz": 0.186}, "O17": {"Vzz_1e21_V_per_m2": 2.62, "asymmetry": 0.22, "isotope": "17O", "quadrupole_coupling_size_MHz": 1.62, "highest_NQR_line_MHz": 0.482}, "O18": {"Vzz_1e21_V_per_m2": 1.09, "asymmetry": 0.44, "isotope": "17O", "quadrupole_coupling_size_MHz": 0.673, "highest_NQR_line_MHz": 0.195}, "O19": {"Vzz_1e21_V_per_m2": 1.55, "asymmetry": 0.58, "isotope": "17O", "quadrupole_coupling_size_MHz": 0.958, "highest_NQR_line_MHz": 0.272}, "O20": {"Vzz_1e21_V_per_m2": 9.28, "asymmetry": 0.14, "isotope": "17O", "quadrupole_coupling_size_MHz": 5.74, "highest_NQR_line_MHz": 1.72}, "O21": {"Vzz_1e21_V_per_m2": 2.62, "asymmetry": 0.13, "isotope": "17O", "quadrupole_coupling_size_MHz": 1.62, "highest_NQR_line_MHz": 0.485}, "O22": {"Vzz_1e21_V_per_m2": 1.6, "asymmetry": 0.56, "isotope": "17O", "quadrupole_coupling_size_MHz": 0.992, "highest_NQR_line_MHz": 0.282}, "O23": {"Vzz_1e21_V_per_m2": 9.5, "asymmetry": 0.1, "isotope": "17O", "quadrupole_coupling_size_MHz": 5.88, "highest_NQR_line_MHz": 1.76}, "O24": {"Vzz_1e21_V_per_m2": 9.28, "asymmetry": 0.13, "isotope": "17O", "quadrupole_coupling_size_MHz": 5.74, "highest_NQR_line_MHz": 1.72}}}, "structure": {"cell": {"a": 8.404, "b": 8.4, "c": 8.402, "alpha": 103.83, "beta": 104.23, "gamma": 104.13}, "sites": [["K", "1a", 0.0482, 0.017, 0.0341], ["K", "1a", 0.466, 0.5378, 0.5286], ["Li", "1a", 0.293, 0.9923, 0.6729], ["Ta", "1a", 0.0551, 0.559, 0.1206], ["Ta", "1a", 0.3592, 0.3739, 0.9314], ["Ta", "1a", 0.5488, 0.0535, 0.059], ["Ta", "1a", 0.6737, 0.2437, 0.7378], ["Ta", "1a", 0.743, 0.7551, 0.2487], ["Ta", "1a", 0.8659, 0.4359, 0.4399], ["P", "1a", 0.2037, 0.6787, 0.8108], ["P", "1a", 0.4285, 0.8979, 0.3622], ["P", "1a", 0.9799, 0.1261, 0.589], ["O", "1a", 0.0153, 0.464, 0.2919], ["O", "1a", 0.0582, 0.6321, 0.6396], ["O", "1a", 0.1273, 0.6961, 0.9592], ["O", "1a", 0.1539, 0.1515, 0.7229], ["O", "1a", 0.1941, 0.4201, 0.0473], ["O", "1a", 0.2603, 0.7492, 0.3195], ["O", "1a", 0.2943, 0.5405, 0.798], ["O", "1a", 0.3336, 0.8558, 0.8389], ["O", "1a", 0.3881, 0.1914, 0.0169], ["O", "1a", 0.411, 0.9832, 0.2193], ["O", "1a", 0.4572, 0.0306, 0.5371], ["O", "1a", 0.4896, 0.3279, 0.767], ["O", "1a", 0.5516, 0.5531, 0.0906], ["O", "1a", 0.5774, 0.822, 0.3803], ["O", "1a", 0.6312, 0.0887, 0.8779], ["O", "1a", 0.6705, 0.8947, 0.1096], ["O", "1a", 0.7084, 0.2447, 0.2398], ["O", "1a", 0.7211, 0.3647, 0.5764], ["O", "1a", 0.7669, 0.6052, 0.3978], ["O", "1a", 0.839, 0.1129, 0.6761], ["O", "1a", 0.8529, 0.4066, 0.9312], ["O", "1a", 0.9163, 0.7185, 0.1547], ["O", "1a", 0.9347, 0.9569, 0.442], ["O", "1a", 0.9991, 0.2764, 0.5153]], "relaxed_in": "r²SCAN", "starting_structure": "a calculated one from the Materials Project"}, "ground_state": {"method": "r²SCAN", "program": "dft", "energy_above_hull_meV_per_atom": 0, "magnetic_order": "none"}, "notes_on_the_results": {"notes": ["Where the asymmetry is near 1, Vzz's sign and axis say little.", "The remaining notes are on the crystal's structure and ground state.", "The crystal's relaxation moved far from the starting structure."]}, "run_times": {"this_property": ["r²SCAN single point with electric field gradients (36 atoms, 96 k-points): 67 s on 16 vCPUs (Intel Xeon)."]}}